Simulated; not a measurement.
{"formula": "Li2CoSi2O6", "space_group": "Fdd2", "property": "orbital make-up of the electronic states", "method": {"name": "r²SCAN+U (U = 2.3 eV on Co), with Löwdin's projections of the states", "program": "our DFT code", "known_error": "In our tests on eleven compounds of Cr to Ni, VASP's U, which acts on other orbitals than our DFT code's, gave the d states 1 to 9 points more of the valence edge, in one made the lowest empty state another band's, and moved the d states' centre up by up to 0.4 eV and the anion's p down by up to 0.6 in the five where those were compared, while another choice of orbitals often changes a share by 10 to 60% of itself."}, "notes": ["Our DFT code projects the states on free atoms' orbitals, made orthogonal by Löwdin's method, and our own script averages over energy, so counts and shares are approximate.", "A shell's centre is the mean energy of the middle 80% of its filled states, over all its element's atoms, and its marks are the means around their 10% and 90% points. Its count includes its share of the bonds, so a formally empty shell has one too.", "What a shell has below the lowest energy that is counted, as in the 2s bands of N, O and F, is left out, so its count can be short.", "Energies are from the valence-band top, and states are counted down to −12 eV. A shell may have gaps between its marks, so its centre is a mean and needn't be a level. Weight in a distant band can pull a mark far out, and the centre too.", "The U lowers the filled states of the shell that it acts on and raises the empty ones, so these figures depend on its size.", "The shares of the highest filled and the lowest empty state are means over any states that are degenerate with them. Those within 0.3 eV can differ, since a flatter band nearby can outweigh that state.", "The rest of the states lies in shells that aren't named, such as most elements' outer s, or in no orbital, as between the atoms. Most metals' empty p shells aren't projected on, so their neighbours' counts and shares take in part of that weight.", "The remaining notes are on the crystal's structure and ground state.", "In our tests on oxides, the gap in r²SCAN with a U missed measured ones by 0.5 eV on average, and was about as often too wide as too narrow.", "r²SCAN+U can choose the wrong magnetic order, or give one to a crystal that really has none."], "caution": "The crystal's structure or ground state is in some doubt; see the notes after the results.", "values": {"filled_shells": {"Co 3d": {"electrons_per_atom": 7.2, "centre_eV": -2.36, "lower_mark_eV": -5.2, "upper_mark_eV": -0.2}, "Si 3p": {"electrons_per_atom": 0.9, "centre_eV": -5.3, "lower_mark_eV": -7.6, "upper_mark_eV": -2.7}, "O 2p": {"electrons_per_atom": 5.2, "centre_eV": -3.61, "lower_mark_eV": -6.6, "upper_mark_eV": -1.4}}, "shares_within_0.3_eV_of_the_valence_band_top_percent": {"Co 3d": 69, "O 2p": 29, "Si 3p": 1, "the rest": 1}, "shares_within_0.3_eV_of_the_conduction_band_bottom_percent": {"Co 3d": 85, "O 2p": 7, "Si 3p": 2, "the rest": 6}, "shares_of_the_highest_filled_state_percent": {"Co 3d": 67, "O 2p": 31, "Si 3p": 1, "the rest": 1}, "shares_of_the_lowest_empty_state_percent": {"Co 3d": 84, "O 2p": 6, "Si 3p": 3, "the rest": 7}}, "structure": {"cell": {"a": 7.211, "b": 19.175, "c": 7.156}, "sites": [["Li", "16b", 0.0194, 0.1668, 0], ["Co", "8a", 0, 0, 0.0025], ["Si", "16b", 0.0654, 0.3321, 0.9312], ["O", "16b", 0.0226, 0.2436, 0.3986], ["O", "16b", 0.0249, 0.0843, 0.8396], ["O", "16b", 0.1034, 0.1118, 0.48]], "relaxed_in": "r²SCAN+U (U = 2.3 eV on Co)", "starting_structure": "a calculated one from the Materials Project"}, "ground_state": {"method": "r²SCAN+U", "program": "our DFT code", "energy_above_hull_meV_per_atom": 11, "magnetic_order": "antiferromagnetic"}, "notes_on_the_results": {"notes": ["The remaining notes are on the crystal's structure and ground state.", "Learned potentials relaxed some other structures of this formula and put them higher, and DFT didn't calculate them, so one may still be lower.", "The electrons with a U may settle in several states, and this is the lowest that a search found in this cell."]}, "run_times": {"this_property": ["Our DFT code, r²SCAN+U single point with density of states (44 atoms, 4×4×4 k-mesh, 648-point k-mesh for the density of states, spin-polarised): 10 min on 16 vCPUs (Intel Xeon)."]}}